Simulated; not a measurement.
{"formula": "Mg3HgS4", "space_group": "P-43m", "property": "point defect", "of": {"defect": "Hg vacancy"}, "method": {"name": "r²SCAN supercell at one k-point, searched from several starting structures in PBEsol, corrected for its size, and set against HSE06's band edges", "program": "VASP 6.6.1, with our DFT code for the band edges and the permittivity, and pydefect 0.10.1 for the correction", "known_error": "This sort of defect wasn't checked systematically, but donors' levels deeper than 0.1 eV were 0.4 eV from measured ones on average, and anion vacancies' 0.6 eV, and localised holes were up to 0.8 eV too deep; formation energies were 0.5 eV off for Schottky and Frenkel pairs, nearly all in halides, and a like calculation of neutral oxygen vacancies was 0.8 eV off."}, "notes": ["The remaining notes are on the crystal's structure and ground state.", "The gap in r²SCAN is typically 20 to 30% too narrow, by our tests."], "caution": "Some of these results are doubtful; see the notes after them.", "structure": {"cell": {"a": 5.724}, "sites": [["Mg", "3c", 0, 0.5, 0.5], ["Hg", "1a", 0, 0, 0], ["S", "4e", 0.2587, 0.2587, 0.2587]], "relaxed_in": "r²SCAN", "starting_structure": "a calculated one, made by putting other elements into a structure from the Materials Project or the Crystallography Open Database and relaxing it with the learned potential PET-OMat"}, "values": {"host_band_gap_eV": 2.98, "stable_charges": [3, 2, -1, -2], "further_charges_may_be_stable": true, "transition_levels": [{"charges": "+3/+2", "above_valence_band_eV": 0.19, "below_conduction_band_eV": 2.79}, {"charges": "+2/-1", "above_valence_band_eV": null, "below_conduction_band_eV": null}, {"charges": "-1/-2", "above_valence_band_eV": 1.86, "below_conduction_band_eV": 1.11, "kind": "hole localised at the defect"}], "formation_energy_with_fermi_level_at_valence_band_top_eV": {"+4": 0.98, "+3": 0.95, "+2": 1.14, "0": 3.25, "-1": 3.88, "-2": 5.75}, "formation_energy_with_fermi_level_in_mid_gap_eV": 2.39, "growth_for_these_energies": {"favours_the_defect": "most", "chemical_potentials_from_elements_at_0_K_eV": {"Hg": -0.48}, "in_equilibrium_with": ["the phases into which the crystal would decompose, in its place", "elemental S", "solid HgS from the Materials Project"]}, "opposite_growth": {"chemical_potentials_from_elements_at_0_K_eV": {"Hg": 0.0}, "in_equilibrium_with": ["the phases into which the crystal would decompose, in its place", "elemental Hg"], "adds_to_formation_energy_eV": 0.48}, "unpaired_electrons": {"+3": 1, "+2": 0, "-1": 1, "-2": 0}, "capture_of_a_carrier": {"charge_before": -1, "captures": "electron", "zero_phonon_line_eV": 1.11, "relaxation_energy_eV": 0.55, "mean_phonon_energy_meV": 34, "huang_rhys_factor": 16.1, "classical_barrier_to_nonradiative_capture_eV": 0.15, "emission_peak_if_radiative_eV": 0.57, "emission_width_at_300_K_eV": 0.42}}, "ground_state": {"method": "r²SCAN", "program": "our DFT code", "energy_above_hull_meV_per_atom": 34, "magnetic_order": "none"}, "notes_on_the_results": {"notes": ["Charges from +4 to −2 were calculated, in a supercell of 48 atoms whose images lie 9.9 Å apart. There, at one mean-value k-point, away from Γ, VASP relaxed 43 defect structures with PBEsol, and then, with r²SCAN, the best at each charge that the defect held. A relaxation stops, often at its first step in the second functional, once it is predicted to gain under 4 meV more in the first or 8 meV in the second, and that gain is counted. One that runs out of steps may have up to 50 meV left. The size correction (after Kumagai and Oba) uses a static permittivity of 8.5.", "Aligned by the mean electrostatic potential, HSE06's valence-band top lies 0.41 eV below r²SCAN's, and its conduction-band bottom 0.17 eV above r²SCAN's, whose gap is 2.40 eV with the supercell's settings. These values leave out spin–orbit coupling, which narrows the ground state's gap by 0.02 eV. Unless it is said below, a deep level stays put while those edges move, so its depth changes by that edge's shift.", "The level (+2/−1) isn't settled, since if the localised hole comes out too deep, it comes out too near the valence band. The crossing (+2/−2) doesn't depend on that, and lies 1.15 eV above the valence-band top. At the level (−1/−2) the hole is localised on a single S (one with 3 Mg neighbours). Its energy is taken from the orbital that it empties, in the distorted cell with that orbital filled, since r²SCAN would spread it out, and moves with the valence-band top from r²SCAN to HSE06.", "At a charge of −2, its 4 nearest S (at first 2.57 Å away) move about 0.05 Å inwards. At a charge of +2, one S atom nearby moves 2.5 Å, into the empty site, and then has 2 S at 2.10 Å. At a charge of +3, with one unpaired electron and 81% of the atoms' spin on two S, one S atom nearby moves 2.7 Å, into the empty site, and then has 2 S at 2.10 Å. At a charge of −1 the defect has the localised hole. 78% of its orbital is on one S. The S's 3 bonds to Mg, of 2.37 Å, lengthen by 0.12 Å. The S moves 0.23 Å relative to those neighbours.", "At a charge of +4 it or the atoms near it can rearrange, but the best such structure that was found misses being stable by 0.03 eV where it comes nearest: one S atom nearby moves 2.3 Å, into the empty site, and then has 2 S at 1.98 to 2.12 Å, while one other S atom moves 2.3 Å towards the site, and 4 atoms have between them formed 3 S–S bonds of 1.98 to 2.12 Å.", "These energies put the crystal 34 meV per atom above its competing phases of other formulas, so it is taken as level with them, which narrows the chemical potentials' range or fixes them.", "At a charge of −1 the defect can capture an electron from the conduction-band bottom, which frees 1.11 eV. The atoms then move, by 3.0 amu^½ Å in mass-weighted distance, and give 0.55 eV to phonons, so the emission peaks at 0.57 eV. Of that relaxation, 0.17 eV is the correction for the cell's size, mostly for the ions' polarisation beyond it. The motion and its forces are only those within the cell. By the forces that set off that motion, the phonons' mean energy is 34 meV, and so the Huang–Rhys factor is 16. That makes the band 0.32 eV wide at half its height in the cold, and 0.42 eV at 300 K. The two states' parabolas cross 0.15 eV up, which is the classical barrier to capture without light. Any error in HSE06's gap passes into these energies. Stiff modes rule the phonons' mean energy, so the Huang–Rhys factor is a lower bound. In our tests in GaN, this method's emission peaks were 0.15 to 0.9 eV too low.", "At a charge of +4 at least one starting structure didn't settle, or rearranged the whole cell, and is left out. At a charge of 0 or above, the vacancy's holes can bond the anions around it in many ways. So further starting structures brought those anions together, or moved one towards the empty site. The most promising new structures, if any, were also relaxed in r²SCAN, and count where it finds them clearly lower. A still lower one isn't ruled out. That near the valence-band top, and at so high a charge, (+3/+2) may not lie in the gap at all, given the error of the correction for the cell's size.", "With the Fermi level at the valence-band top, Mg on Hg's site and a distant vacancy of Mg together cost 1.3 eV less, so there this vacancy may turn into such a pair. By this method a hole also traps itself in the perfect crystal, by 0.22 eV, so no more than the rest of its depth binds it to the defect.", "These numbers aren't settled, and are only for information. Counted from the valence-band top, the runs put the level (+2/−1) at 0.91 eV.", "With the Fermi level less than 0.11 eV below the conduction-band bottom its energy is below zero, so it would form until it had pushed the Fermi level back.", "The size correction reaches 2.5 eV, so the energy at a charge of +4 is less sure. The level (+3/+2) lies inside r²SCAN's own valence band, and would leave the gap if it moved with that edge to HSE06's. By this method, the last hole at a charge of +3 is bound hardly more deeply, if at all, than one that traps itself in the perfect crystal, which gains 0.22 eV with its self-interaction avoided. So it may belong or pass to the host, and that charge may not be stable. Only the nearest neighbours are listed, so longer bonds may be left out. HSE06 often makes so wide a gap too narrow, by a few tenths of an eV or, in the widest, by over 2 eV, so levels may lie further from one edge or both than is given, and one just inside the true gap may be missed. The edges' error also passes into the formation energies of charged states, and of those with a shallow or localised carrier.", "Another form of this crystal is 4 meV per atom lower, so this one may be unstable to a distortion that this supercell can't hold."]}, "run_times": {"this_property": ["Our DFT code, r²SCAN single point (8 atoms, 54 k-points): 3 s on 4 vCPUs (AMD EPYC 9R45).", "Our DFT code, HSE06 single point with band energies (8 atoms, 54 k-points, bands at 2 k-points): 20 s on 16 vCPUs (AMD EPYC).", "Our DFT code, r²SCAN single point with band energies (8 atoms, 5×5×5 k-mesh, bands at 4 k-points): 5 s on 4 vCPUs (Intel Xeon 6975P-C).", "Our DFT code, r²SCAN DFPT Γ-point phonons, permittivity and Born charges with their ground state (8 atoms, 5×5×5 k-mesh, further k-points of its own for the field's response): 23 s on 16 vCPUs (AMD EPYC).", "pydefect, finite-size charge corrections, 51 runs: 2 to 3 s each on 4 vCPUs, summing to 1.7 min.", "Its runs, timed or not, include those on the perfect crystal, and any on an element, but not those behind its hull of competing phases."]}}